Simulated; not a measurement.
{"formula": "AlVO4", "space_group": "I-4", "property": "doping limits", "method": {"name": "r²SCAN supercells of the charged native defects, at one k-point, corrected for their size, and set against HSE06's band edges", "program": "VASP 6.6.1, with our DFT code for the band edges and the permittivity, and pydefect 0.10.1 for the correction", "known_error": "Where two crystals' limits differed by 0.75 eV or more, the one with the lower value had reached the higher measured carrier density in 26 of 26 p-type pairs, mostly against three oxides, and 36 of 47 n-type ones, and in wide gaps the limits can be too hopeful by 0.7 eV or more."}, "notes": ["The limits are from vacancies of Al, V and O; the vacancy of a whole VO₄ ion; interstitial Al, V and O; the antisites O on Al, O on V, Al on O, V on O, V on Al and Al on V. Net charges are in brackets, with any spin. With its electrons paired, each is taken at its usual charges, or, if it has none, at growing charges of both signs, up to one that is too great for it, and beyond 4 only as far as its ions' full charges lead. Unpaired electrons are tried where one of those states has a level for them. A listed state needn't be the defect's stable one anywhere in the gap, and at a high charge may include carriers that the host traps beside it. No molecular ion was calculated as an interstitial. The supercell has 48 atoms, and its images lie 11.1 Å apart. There, at one mean-value k-point, away from Γ, VASP relaxed 64 defect structures with PBEsol, and then, with r²SCAN, each defect's best at each charge that it held. A relaxation stops, often at its first step in the second functional, once it is predicted to gain under 4 meV more in the first or 8 meV in the second, and that gain is counted. One that runs out of steps may have up to 50 meV left. The size correction (after Kumagai and Oba) uses a static permittivity of 4.4 to 4.5 by axis.", "A limit is the Fermi level at which the first of these native defects costs nothing, and says nothing of whether a dopant dissolves or is shallow.", "The remaining notes are on the crystal's structure and ground state.", "In our tests on thirteen oxides of pentavalent V, the gap in r²SCAN was from 13% narrower than the measured one to 30% wider, and more often wider."], "caution": "Some of these results are doubtful; see the notes after them.", "structure": {"cell": {"a": 5.547, "c": 7.937}, "sites": [["Al", "2a", 0, 0, 0], ["V", "2c", 0, 0.5, 0.25], ["O", "8g", 0.0438, 0.2536, 0.1267]], "relaxed_in": "r²SCAN", "starting_structure": "a calculated one from the Open Quantum Materials Database"}, "values": {"host_band_gap_eV": 5.02, "p_type_limit_above_valence_band_eV": 1.56, "n_type_limit_below_conduction_band_eV": null, "growth_for_these_limits": "the best for each doping"}, "ground_state": {"method": "r²SCAN", "program": "our DFT code", "energy_above_hull_meV_per_atom": 40, "magnetic_order": "none"}, "notes_on_the_results": {"notes": ["Aligned by the mean electrostatic potential, HSE06's valence-band top lies 0.74 eV below r²SCAN's, and its conduction-band bottom 0.50 eV above r²SCAN's, whose gap is 3.78 eV with the supercell's settings. HSE06 can make a gap this wide too narrow, and both limits too hopeful. In our tests the limits were up to 0.7 eV too hopeful in main-group oxides and nitrides, and the gaps fell shortest in salts, while those of titanates and a tantalate were about right. The chemical potentials are bounded by the crystal's competing phases, calculated in our DFT code with r²SCAN at 0 K, and by O₂ at 1000 K and 1 bar, with free energies from CODATA and the NIST-JANAF tables. Any lower form of its own formula is ignored. These energies put the crystal 6 meV per atom above its competing phases of other formulas, which is within the functional's error, so it is taken as level with them, which narrows the chemical potentials' range or fixes them.", "p-type limit: 1.56 eV, counted from the valence-band top into the gap. With the Fermi level there, V on Al (2+) costs nothing. This is with chemical potentials, counted from the elements at 0 K, of −6.62 eV for Al, −5.92 eV for V and −1.10 eV for O, in equilibrium with O₂ gas at 1000 K and 1 bar, solid Al₂O₃ from the Materials Project and solid V₂O₅ from our own calculations. The limit depends on how stable solid V₂O₅ really is, for which only a predicted structure was used.", "In that growth, with the Fermi level at the valence-band top, the formation energies, in the order in which the donors would pin it, are −3.11 eV for V on Al (2+), −1.45 eV for V on Al (+, spin 1/2), 1.45 eV for the VO₄ vacancy (3+), 1.24 eV for the O vacancy (2+), 1.57 eV for the O vacancy (+, spin 1/2), 4.20 eV for the VO₄ vacancy (2+, spin 1/2), 7.03 eV for O on Al (2+, spin 1/2), 9.80 eV for O on V (2+, spin 3/2) and 11.34 eV for O on V (+). For interstitial Al (3+), interstitial V (5+), O on Al (+), a lower form of O on V (+), O on V (3+), Al on O (+), Al on O (3+), Al on O (5+), V on O (+), V on O (3+), V on O (5+) and V on O (7+) there is only a rough estimate from PBEsol, by which each would pin the Fermi level later. V on Al (2+) has 4 O at 1.71 Å, where Al had 4 O at 1.75 Å.", "n-type limit: not settled, since the whole cell rearranged around the Al vacancy (3−) and interstitial O (2−), which might pin first. The structures that did settle put it at −0.17 eV or more, counted from the conduction-band bottom into the gap. Only with the Fermi level at that value would Al on V (2−) cost nothing. This is with chemical potentials, counted from the elements at 0 K, of −6.16 eV for Al, −5.16 eV for V and −1.40 eV for O, in equilibrium with solid Al₂O₃ from the Materials Project, solid V₂O₅ from our own calculations and solid V₆O₁₃ from the Materials Project. The limit depends on how stable solid V₂O₅ really is, for which only a predicted structure was used.", "In that growth, with the Fermi level at the conduction-band bottom, the formation energies, in the order in which the acceptors would pin it, are 0.34 eV for Al on V (2−), 1.85 eV for Al on V (−, spin 1/2), 10.92 eV for O on V (−) and 11.49 eV for V on O (−). For the V vacancy (5−), O on Al (−), O on Al (3−), a lower form of O on V (−), O on V (3−), O on V (2−), Al on O (−) and a lower form of V on O (−) there is only a rough estimate from PBEsol, by which each would pin the Fermi level later. Al on V (2−) has 4 O at 1.74 Å, where V had 4 O at 1.70 Å.", "O on Al (3+) is left out, since it doesn't hold that charge here, and takes electrons from the valence band or from distant atoms. O on Al (5−), O on V (5−), Al on O (3−), V on O (3−) and V on O (2−) are left out, since each doesn't hold that charge here, and gives electrons to the conduction band or to distant atoms. Whether a defect holds a charge was tested only in PBEsol or r²SCAN, so a state that is left out might be held with the Fermi level between r²SCAN's band edge and HSE06's. One of the runs for O on V (2+, spin 3/2) gave no usable energy, so a cheaper form may have been missed.", "The remaining notes are on the crystal's structure and ground state.", "The crystal's relaxation moved far from the starting structure.", "The crystal lies 40 meV per atom above another structure of this formula, one from the Materials Project in space group P-1."]}, "run_times": {"this_property": ["Our DFT code, r²SCAN single point (6 atoms, 4×4×4 k-mesh): 5 s on 4 vCPUs (AMD EPYC).", "Our DFT code, HSE06 single point with band energies (6 atoms, 4×4×4 k-mesh, bands at 1 k-point): 13 s on 16 vCPUs (AMD EPYC).", "Our DFT code, r²SCAN single point with band energies (6 atoms, 6×6×6 k-mesh, bands at 4 k-points): 6 s on 4 vCPUs (AMD EPYC).", "Our DFT code, r²SCAN DFPT Γ-point phonons, permittivity and Born charges with their ground state (6 atoms, 4×4×4 k-mesh, further k-points of its own for the field's response): 20 s on 4 vCPUs (AMD EPYC).", "pydefect, finite-size charge corrections, 79 runs: 2 to 3 s each on 4 vCPUs (AMD EPYC), summing to 2.9 min.", "Its runs, timed or not, include those on the perfect crystal, and any on an element, but not those behind its hull of competing phases."]}}